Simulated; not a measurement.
{"formula": "BaSr3Ni", "space_group": "Pm-3m", "property": "magnetic ground state among collinear orders", "method": {"name": "r²SCAN", "program": "dft", "known_error": "On metals of V to Ni other than oxides and halides in our tests, it told rightly whether a magnet has a net moment or is an antiferromagnet in 82 of 96, made strong magnets' net moments 14% too large on average, and gave moments to 13 of 22 that have no magnetic order. Its competing phases and elements may have used any of our builds. Put on one zero, their energies agreed within 0.13 meV per atom in nine of ten, but about one magnetic run in fifty ended in another state."}, "notes": ["The moments are spins alone, and a site's is that within a sphere whose radius is about 0.4 of its atom's shortest bond.", "Moments that are too large can reverse the polarisation's sign, as they do in iron.", "In our tests r²SCAN made most magnetic metals' net moments too large, a few by over half. A weak moment can be several times too large, and even a large one may not be real."], "caution": "Some of these results are doubtful; see the notes after them.", "values": {"magnetic_order": "ferromagnetic", "kind_of_order_is_decided_in_this_method": true, "net_moment_μB_per_formula_unit": 0.37, "magnetisation_T": 0.019, "site_moments_μB": {"Ba": 0.12, "Ni": 0.34}, "spin_polarisation_at_fermi_level_percent": -51, "list_of_orders": [{"order": "parallel spins", "energy_meV_per_magnetic_atom": 0}, {"order": "spins opposed in 1/6 of the Ni–Ni pairs at 6.10 Å (0.2 μB on Ni)", "energy_meV_per_magnetic_atom": 26}, {"order": "no moments", "energy_meV_per_magnetic_atom": 30}]}, "structure": {"cell": {"a": 6.094}, "sites": [["Ba", "1a", 0, 0, 0], ["Sr", "3c", 0, 0.5, 0.5], ["Ni", "1b", 0.5, 0.5, 0.5]], "relaxed_in": "r²SCAN", "starting_structure": "a calculated one from the Alexandria database"}, "ground_state": {"method": "r²SCAN", "program": "dft", "energy_above_hull_meV_per_atom": 77}, "notes_on_the_results": {"notes": ["By their coarse meshes of k-points, the list's energies can be several meV off.", "The polarisation is averaged over about 0.1 eV, and is negative since it favours the minority spin.", "Another structure of this formula, one from OQMD in space group I4mm, lies 32 meV per atom below the crystal.", "This is the lowest state found from six collinear starts. The list's distances and energies, per Ni, are from rougher runs with fewer k-points, on the structure relaxed from parallel spins. With the two compared states relaxed and with the full k-points, the best other state, which has no moments, lies 25 meV per Ni higher."]}}